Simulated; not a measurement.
{"formula": "CoC6O2N6H8", "space_group": "C2/m", "property": "phonon spectrum", "method": {"name": "harmonic phonons by finite displacements in r²SCAN+rVV10", "program": "Our DFT code for the forces and phonopy 4.13 for the interpolation, with our own scripts for the force constants and sums", "known_error": "In our tests of r²SCAN, 11 of 136 crystals with a measured structure had an imaginary mode, and in 7 crystals whose lowest mode was at 20i to 73i cm⁻¹, VASP's lay within 9 cm⁻¹ of it."}, "notes": ["The LO–TO splitting is from Born charges and ε∞ found by perturbation theory in our DFT code with PBEsol+U, on the crystal as relaxed in PBEsol+U, with a U of 3.32 eV on Co, so the longitudinal modes and the highest frequency are less sure than the rest.", "The optical frequencies at Γ are without the shift of the longitudinal modes.", "The zone's boundary is listed only where a wave doubles the cell.", "A negative frequency is an imaginary one.", "Wavevectors q are in the reciprocal axes of the conventional cell.", "The remaining notes are on the crystal's structure and ground state.", "Without a U, the gap in r²SCAN+rVV10 of a compound with moments on an open d shell can be several times too narrow.", "r²SCAN+rVV10 can choose the wrong magnetic order, or give one to a crystal that really has none."], "caution": "Some of these results are doubtful; see the notes after them.", "structure": {"cell": {"a": 11.84, "b": 7.31, "c": 6.358, "beta": 120}, "sites": [["Co", "2a", 0, 0, 0], ["C", "4i", 0.23, 0, 0.8824], ["C", "8j", 0.0838, 0.3456, 0.3516], ["O", "4i", 0.1853, 0, 0.0535], ["N", "4i", 0.3763, 0, 0.5326], ["N", "8j", 0.0533, 0.2012, 0.2634], ["H", "4i", 0.1444, 0, 0.7016], ["H", "4i", 0.2581, 0, 0.222], ["H", "8j", 0.2119, 0.3774, 0.0946]], "relaxed_in": "r²SCAN+rVV10", "starting_structure": "a measured one from the Crystallography Open Database"}, "values": {"has_imaginary_modes": null, "highest_frequency_cm-1": 3370, "optical_frequencies_at_gamma_cm-1": [-22, 75, 80, 82, 89, 109, 121, 130, 132, 136, 142, 155, 164, 182, 186, 194, 203, 223, 227, 247, 252, 268, 277, 279, 371, 399, 490, 494, 517, 522, 528, 529, 681, 686, 763, 763, 978, 979, 1034, 1040, 1132, 1133, 1187, 1189, 1373, 1375, 1412, 1416, 1462, 1467, 1482, 1489, 1504, 1513, 2243, 2266, 2306, 2308, 2999, 2999, 3073, 3073, 3135, 3135, 3309, 3312], "highest_longitudinal_frequency_at_gamma_cm-1": 3370, "frequencies_at_zone_boundary_cm-1": {"q = (0, 0, 1/2)": [21, 31, 37, 74, 74, 75, 99, 107, 111, 122, 126, 140, 145, 148, 148, 155, 179, 188, 197, 210, 220, 225, 241, 255, 270, 274, 279, 367, 397, 488, 494, 517, 523, 528, 528, 683, 686, 762, 763, 978, 984, 1035, 1043, 1134, 1135, 1187, 1189, 1373, 1376, 1414, 1417, 1463, 1466, 1484, 1486, 1503, 1514, 2245, 2263, 2306, 2315, 2999, 3000, 3073, 3073, 3135, 3135, 3323, 3345], "q = (1/2, 1/2, 0)": [23, 44, 48, 67, 97, 97, 102, 103, 111, 135, 139, 142, 143, 148, 164, 177, 179, 182, 192, 200, 207, 212, 241, 254, 269, 270, 279, 370, 402, 494, 496, 517, 522, 527, 531, 678, 684, 763, 772, 971, 974, 1038, 1038, 1132, 1134, 1188, 1188, 1377, 1388, 1414, 1414, 1464, 1466, 1484, 1487, 1508, 1509, 2254, 2291, 2311, 2313, 2999, 2999, 3073, 3073, 3135, 3135, 3314, 3315], "q = (1, 0, 1/2)": [33, 33, 42, 63, 66, 80, 82, 84, 97, 121, 123, 143, 145, 145, 149, 150, 178, 187, 194, 209, 222, 227, 242, 256, 274, 277, 280, 370, 407, 490, 494, 518, 520, 531, 531, 682, 686, 757, 770, 978, 980, 1033, 1050, 1135, 1138, 1186, 1189, 1374, 1374, 1414, 1415, 1462, 1467, 1482, 1489, 1504, 1512, 2251, 2258, 2303, 2312, 3000, 3000, 3073, 3073, 3135, 3135, 3313, 3317], "q = (1, 0, 0)": [34, 36, 57, 71, 72, 78, 94, 105, 108, 121, 125, 136, 140, 148, 151, 167, 175, 183, 188, 207, 216, 223, 254, 260, 271, 272, 279, 364, 408, 488, 495, 520, 521, 528, 531, 682, 685, 758, 769, 976, 985, 1033, 1045, 1131, 1135, 1186, 1189, 1372, 1377, 1411, 1419, 1464, 1470, 1484, 1486, 1506, 1513, 2239, 2272, 2300, 2319, 2999, 3000, 3073, 3073, 3135, 3135, 3314, 3338], "q = (1/2, 1/2, 1/2)": [40, 48, 60, 76, 89, 93, 102, 105, 111, 138, 139, 144, 149, 155, 158, 159, 182, 182, 190, 205, 209, 215, 237, 252, 263, 266, 285, 370, 400, 494, 496, 517, 522, 528, 531, 679, 683, 763, 769, 972, 973, 1038, 1038, 1134, 1135, 1188, 1188, 1378, 1384, 1413, 1415, 1464, 1465, 1484, 1487, 1508, 1508, 2266, 2278, 2306, 2309, 3000, 3000, 3073, 3073, 3135, 3135, 3317, 3320]}, "dispersion_cm-1": {"(ζ, 0, 0)": {"ζ = 0": [-22, 0, 0, 0, 75, 80, 83, 89, 109, 121, 131, 132, 136, 142, 155, 164, 182, 186, 194, 211, 223, 227, 252, 260, 269, 277, 279, 371, 404, 490, 494, 521, 522, 528, 529, 682, 686, 763, 763, 979, 981, 1034, 1044, 1132, 1134, 1187, 1189, 1373, 1375, 1412, 1416, 1462, 1467, 1482, 1489, 1504, 1513, 2243, 2266, 2308, 2310, 2999, 2999, 3073, 3073, 3135, 3135, 3312, 3343], "ζ = 1/12*": [-22, 7, 9, 10, 74, 80, 83, 90, 109, 121, 129, 134, 136, 142, 155, 164, 182, 186, 194, 211, 223, 226, 252, 260, 269, 277, 279, 371, 404, 490, 494, 521, 522, 528, 529, 682, 686, 762, 764, 979, 981, 1034, 1044, 1132, 1134, 1187, 1189, 1373, 1375, 1412, 1416, 1462, 1467, 1482, 1489, 1504, 1513, 2243, 2266, 2308, 2311, 2999, 2999, 3073, 3073, 3135, 3135, 3312, 3343], "ζ = 1/2*": [10, 37, 42, 54, 72, 77, 80, 108, 109, 115, 124, 137, 139, 146, 152, 168, 178, 182, 186, 210, 223, 223, 254, 258, 268, 278, 280, 367, 407, 489, 494, 521, 521, 528, 530, 682, 685, 758, 768, 977, 983, 1034, 1044, 1132, 1135, 1187, 1189, 1370, 1378, 1412, 1418, 1463, 1468, 1483, 1488, 1505, 1513, 2241, 2270, 2303, 2317, 2999, 2999, 3073, 3073, 3135, 3135, 3313, 3340], "ζ = 1": [34, 36, 57, 71, 72, 78, 94, 105, 108, 121, 125, 136, 140, 148, 151, 167, 175, 183, 188, 207, 216, 223, 254, 260, 271, 272, 279, 364, 408, 488, 495, 520, 521, 528, 531, 682, 685, 758, 769, 976, 985, 1033, 1045, 1131, 1135, 1186, 1189, 1372, 1377, 1411, 1419, 1464, 1470, 1484, 1486, 1506, 1513, 2239, 2272, 2300, 2319, 2999, 3000, 3073, 3073, 3135, 3135, 3314, 3338]}, "(0, ζ, 0)": {"ζ = 0": [-22, 0, 0, 0, 79, 80, 82, 89, 114, 121, 130, 132, 136, 142, 156, 164, 182, 186, 194, 203, 227, 240, 247, 252, 268, 279, 285, 371, 399, 490, 495, 517, 522, 528, 529, 681, 686, 763, 773, 978, 979, 1034, 1040, 1132, 1133, 1187, 1189, 1373, 1386, 1412, 1416, 1462, 1467, 1482, 1490, 1504, 1513, 2243, 2306, 2308, 2325, 2999, 2999, 3073, 3073, 3135, 3135, 3309, 3312], "ζ = 1/12*": [-22, -2, 9, 26, 80, 82, 85, 89, 115, 121, 130, 132, 136, 143, 155, 165, 182, 185, 195, 203, 225, 240, 248, 252, 268, 278, 285, 371, 399, 490, 495, 517, 522, 528, 529, 681, 686, 763, 773, 978, 978, 1034, 1040, 1132, 1133, 1187, 1189, 1374, 1386, 1412, 1416, 1462, 1467, 1482, 1490, 1504, 1513, 2244, 2306, 2308, 2325, 2999, 2999, 3073, 3073, 3135, 3135, 3309, 3312], "ζ = 1/2*": [26, 35, 61, 73, 79, 100, 104, 104, 119, 132, 136, 143, 144, 147, 166, 174, 179, 183, 190, 200, 210, 210, 242, 255, 265, 271, 281, 370, 401, 494, 497, 517, 522, 527, 531, 678, 684, 763, 772, 970, 974, 1037, 1038, 1131, 1134, 1187, 1189, 1378, 1387, 1413, 1415, 1465, 1465, 1484, 1487, 1508, 1509, 2254, 2296, 2301, 2322, 2999, 2999, 3073, 3073, 3135, 3135, 3310, 3318], "ζ = 1": [34, 36, 57, 71, 72, 78, 94, 105, 108, 121, 125, 136, 140, 148, 151, 167, 175, 183, 188, 207, 216, 223, 254, 260, 271, 272, 279, 364, 408, 488, 495, 520, 521, 528, 531, 682, 685, 758, 769, 976, 985, 1033, 1045, 1131, 1135, 1186, 1189, 1372, 1377, 1411, 1419, 1464, 1470, 1484, 1486, 1506, 1513, 2239, 2272, 2300, 2319, 2999, 3000, 3073, 3073, 3135, 3135, 3314, 3338]}, "(0, 0, ζ)": {"ζ = 0": [-22, 0, 0, 0, 75, 80, 83, 89, 109, 121, 132, 132, 136, 142, 155, 164, 182, 186, 194, 204, 223, 227, 252, 261, 274, 277, 279, 371, 399, 490, 494, 517, 522, 528, 529, 684, 686, 763, 763, 979, 984, 1034, 1042, 1132, 1133, 1187, 1189, 1373, 1375, 1414, 1416, 1462, 1467, 1482, 1489, 1504, 1513, 2243, 2266, 2308, 2316, 2999, 2999, 3073, 3073, 3135, 3135, 3312, 3368], "ζ = 1/24*": [-22, 4, 7, 13, 75, 80, 83, 89, 109, 121, 131, 133, 136, 142, 155, 164, 182, 186, 194, 204, 223, 227, 252, 261, 274, 277, 279, 371, 399, 490, 494, 517, 522, 528, 529, 684, 686, 763, 763, 979, 984, 1034, 1042, 1132, 1133, 1187, 1189, 1373, 1375, 1414, 1416, 1462, 1467, 1482, 1489, 1504, 1513, 2243, 2266, 2308, 2316, 2999, 2999, 3073, 3073, 3135, 3135, 3312, 3368], "ζ = 1/4*": [-10, 24, 32, 69, 72, 78, 79, 101, 108, 122, 125, 137, 138, 146, 152, 162, 180, 190, 193, 205, 222, 226, 251, 254, 271, 277, 280, 369, 398, 489, 494, 517, 522, 528, 529, 683, 686, 762, 764, 978, 985, 1034, 1043, 1133, 1134, 1187, 1189, 1370, 1378, 1414, 1417, 1463, 1466, 1483, 1488, 1504, 1514, 2244, 2265, 2307, 2316, 2999, 3000, 3073, 3073, 3135, 3135, 3319, 3355], "ζ = 1/2": [21, 31, 37, 74, 74, 75, 99, 107, 111, 122, 126, 140, 145, 148, 148, 155, 179, 188, 197, 210, 220, 225, 241, 255, 270, 274, 279, 367, 397, 488, 494, 517, 523, 528, 528, 683, 686, 762, 763, 978, 984, 1035, 1043, 1134, 1135, 1187, 1189, 1373, 1376, 1414, 1417, 1463, 1466, 1484, 1486, 1503, 1514, 2245, 2263, 2306, 2315, 2999, 3000, 3073, 3073, 3135, 3135, 3323, 3345]}}, "density_of_states": {"bin_width_cm-1": 200, "percent_of_modes": [27, 13, 10, 6, 3, 9, 3, 12, 0, 0, 0, 6, 0, 0, 3, 6, 3], "percent_imaginary": 0.1}, "mean_frequency_cm-1": null, "zero_point_energy_meV_per_atom": null, "vibrational_entropy_J_per_K_mol_atoms": null, "isochoric_heat_capacity_J_per_K_mol_atoms": null}, "ground_state": {"method": "r²SCAN+rVV10", "program": "our DFT code", "energy_above_hull_meV_per_atom": 290, "magnetic_order": "ferromagnetic", "kind_of_order_is_decided_in_this_method": false}, "notes_on_the_results": {"notes": ["The force constants are from frozen waves at 6 distinct wavevectors, on a superlattice that is at least 12 Å across. One more wave was calculated, where the interpolation was imaginary. One further wave was calculated apart, and the interpolation doesn't use it.", "It isn't settled whether any mode is imaginary. The lowest calculated mode is 22i cm⁻¹ at Γ. That mode's stiffness is within the calculation's noise of zero. It has 51% of its kinetic energy on O and 33% on N.", "The sums over the modes don't count as values, since they need every mode to be real, which is in doubt. With every imaginary mode, which is 0.1% of all, taken as a real one of the same size, the sums over the zone give a mean frequency of 990 cm⁻¹, a zero-point energy of 184.1 meV per atom, and at 298 K an entropy of 15.7 and a heat capacity of 12.3 J/(K·mol of atoms). The lowest gap in the spectrum runs from 287 to 364 cm⁻¹.", "The forces are those of its calculated ferromagnetic order at 0 K.", "The dispersion's lines are in the reciprocal axes of the conventional cell, and run from Γ up to the wave that doubles the primitive cell. A point with * is interpolated, which is least sure for the lowest branches, and can make a real mode imaginary. At ζ = 0 the longitudinal modes have their shift for that direction. Here the interpolation may well make the lowest modes too soft.", "The remaining notes are on the crystal's structure and ground state.", "Its volume ends 6% smaller than in the measured structure from which it began. The calculation leaves out thermal and zero-point expansion.", "The magnetic order is undecided, since the lowest states are too close to rank with confidence.", "The gap depends on the order: in r²SCAN+rVV10 and on the same k-points, another state, with opposed spins and no net moment, has a gap that is 0.27 eV wider."]}, "run_times": {"this_property": ["Our DFT code, r²SCAN+rVV10 single point, 220 runs (spin-polarised): from 12 s (23 atoms, 144 k-points) to 5.5 min (184 atoms, 18 k-points) on 16 vCPUs (AMD EPYC), summing to 4.2 h.", "Our DFT code, PBEsol+U single point, 4 runs (23 atoms, spin-polarised): from 9 s (24 k-points, light settings) to 15 s (48 k-points) on 4 vCPUs (Intel Xeon), summing to 48 s.", "Our DFT code, PBEsol+U search for the lowest filling of the orbitals, 2 runs (23 atoms, 12 k-points, spin-polarised, light settings): 9 to 19 s each on 4 vCPUs (Intel Xeon).", "Our DFT code, PBEsol+U relaxation, 3 runs (23 atoms, spin-polarised): from 8 s (45 k-points, 2 steps) to 25 s (48 k-points, 12 steps) on 16 vCPUs (AMD EPYC), summing to 52 s.", "Our DFT code, PBEsol+U single point with band energies, 3 runs (23 atoms, 144 k-points, spin-polarised): from 10 s (bands at 27 k-points) to 17 s (bands at 100 k-points) on 16 vCPUs (AMD EPYC), summing to 39 s.", "Our DFT code, PBEsol+U DFPT permittivity and Born charges with their ground state (23 atoms, 60 k-points, further k-points of its own for the field's response, spin-polarised): 88 s on 16 vCPUs (AMD EPYC).", "phonopy, phonon spectrum and thermal properties from given force constants (23 atoms): 10 s on 4 vCPUs (AMD EPYC).", "phonopy, phonon density of states from given force constants (23 atoms): 4 s on 4 vCPUs (AMD EPYC).", "phonopy, phonon dispersion from given force constants (23 atoms): 2 s on 4 vCPUs (AMD EPYC).", "Together these used 68 vCPU-hours."]}}